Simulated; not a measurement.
{"formula": "Cr2N", "space_group": "P2/c", "property": "orbital make-up of the electronic states", "method": {"name": "r²SCAN, with Löwdin's projections of the states", "program": "our DFT code", "known_error": "In our tests on 61 crystals, our DFT code and VASP agreed within 0.05 eV on a centre and 1 point on a share nine times in ten, but another choice of orbitals often changes a share by 10 to 60% of itself, and typically moves a centre by 0.1 eV, or by 0.3 for an early metal's d and 0.7 for a metal's p."}, "notes": ["Our DFT code projects the states on free atoms' orbitals, made orthogonal by Löwdin's method, and our own script averages over energy, so counts and shares are approximate.", "A shell's centre is the mean energy of the middle 80% of its filled states, over all its element's atoms, and its marks are the means around their 10% and 90% points. Its count includes its share of the bonds, so a formally empty shell has one too.", "What a shell has below the lowest energy that is counted, as in the 2s bands of N, O and F, is left out, so its count can be short.", "Energies are from the Fermi level, and states are counted down to −12 eV. A shell may have gaps between its marks, so its centre is a mean and needn't be a level. Weight in a distant band can pull a mark far out, and the centre too.", "Densities of states are of both spins, and are converged to about 5%, except beside narrow peaks and in dips. Those at the Fermi level are averaged over about 0.1 eV, so beside a steep edge they take in its tail.", "The rest of the states lies in shells that aren't named, such as most elements' outer s, or in no orbital, as between the atoms. Most metals' empty p shells aren't projected on, so their neighbours' counts and shares take in part of that weight.", "The remaining notes are on the crystal's structure and ground state.", "A non-collinear magnetic order, of which none was calculated, may be lower.", "r²SCAN can give a metal moments that are too large, or that the real one lacks, and can choose the wrong order.", "r²SCAN puts the magnetic metals Cr, Fe and Co too low in energy beside many of their compounds, so this crystal's energy above the hull may be too high."], "caution": "The crystal's structure or ground state is in some doubt; see the notes after the results.", "structure": {"cell": {"a": 4.591, "b": 2.857, "c": 4.899, "beta": 90.82}, "sites": [["Cr", "4g", 0.2554, 0.2347, 0.0804], ["N", "2e", 0, 0.7428, 0.25]], "relaxed_in": "r²SCAN", "starting_structure": "a calculated one from the Alexandria database"}, "values": {"filled_shells": {"Cr 3d": {"electrons_per_atom": 4.7, "centre_eV": -2.42, "lower_mark_eV": -5.9, "upper_mark_eV": -0.7}, "N 2p": {"electrons_per_atom": 4.2, "centre_eV": -5.6, "lower_mark_eV": -7.3, "upper_mark_eV": -2.1}}, "states_at_the_fermi_level_per_eV_per_atom": 0.1, "mean_states_per_eV_per_atom_in_ranges_from_the_fermi_level": {"−1.5 to 0 eV": 0.8, "−0.3 to 0 eV": 0.11, "0 to 0.3 eV": 0.27, "0 to 1.5 eV": 0.61}, "shares_at_the_fermi_level_percent": {"Cr 3d": 85, "N 2p": 10, "the rest": 5}, "states_at_the_fermi_level_per_eV_per_atom_of_its_element": {"Cr 3d": 0.13, "N 2p": 0.029}}, "ground_state": {"method": "r²SCAN", "program": "our DFT code", "energy_above_hull_meV_per_atom": 127, "magnetic_order": "antiferromagnetic"}, "notes_on_the_results": {"notes": ["Within 1.5 eV of the Fermi level the density of states, per eV and atom and averaged over about 0.1 eV, is highest (1.36) at the lower end of that range. Within 1.5 eV of the Fermi level it is lowest (0.085) at −0.05 eV.", "The remaining notes are on the crystal's structure and ground state.", "The crystal's relaxation began in space group R-3m with 3 atoms in the primitive cell, and didn't keep that symmetry.", "The ground state's bands, in r²SCAN, touch or overlap only slightly, and that functional can close a real gap."]}, "run_times": {"this_property": ["Our DFT code, r²SCAN single point with density of states (12 atoms, 336 k-points, 2,352-point k-mesh for the density of states, spin-polarised): 83 s on 16 vCPUs (AMD EPYC)."]}}